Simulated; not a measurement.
{"formula": "KCrO2", "space_group": "R-3m", "property": "surface energy and band edges", "of": {"face": "(1 0 -1 1)", "termination": "half a plane of K, with O at 0.58 Å beneath it as cut"}, "method": {"name": "r²SCAN+U (U = 1 eV on Cr) on a slab, with HSE06 for the band edges that are marked so", "program": "dft", "known_error": "Magnets with a gap are untested, and on ten faces of other crystals ionisation energies were on average 0.8 eV too low in r²SCAN and 0.4 eV off in HSE06, and up to 1.7 and 1.1 too low. No slab in those tests had a U."}, "notes": ["The slab was started in the crystal's magnetic order, and no other was tried at the face.", "The band edges are the crystal's own, and leave out the face's states in the gap.", "The moments are sizes, for each element's outermost atoms, however deep those lie. Each is within a sphere whose radius is about 0.4 of its atom's shortest bond, so a change in that bond at the face changes the value by that alone.", "The cut leaves half of one plane on each side, and a face that ends in a whole plane can have very different values.", "The cut breaks 16.3 K–O (2.63 to 2.64 Å) and 10.9 Cr–O (2.04 Å) bonds per nm², for the two new faces together.", "With a U, the d or f electrons at a face may have several states, and no other was sought.", "The slab is bare and stoichiometric. A learned potential (PET-OMat) chose its cut and starting positions, from which r²SCAN+U relaxed it, with its middle held. A reconstruction may have been missed.", "The remaining notes are on the crystal's structure and ground state.", "In our tests on oxides, the gap in r²SCAN with a U missed measured ones by 0.5 eV on average, and was about as often too wide as too narrow.", "r²SCAN+U can choose the wrong magnetic order, or give one to a crystal that really has none."], "caution": "Some of these results are doubtful; see the notes after them.", "values": {"surface_energy_J_per_m2": 0.88, "ionisation_energy_eV": 1.64, "electron_affinity_eV": -1.58, "ionisation_energy_hse06_eV": 2.51, "electron_affinity_hse06_eV": -2.05, "filled_surface_states_above_valence_top_eV": 0.23, "tensile_surface_stress_averaged_over_directions_N_per_m": 0.8, "outer_atoms_move_out_from_slab_middle_A": {"K": 0.79}, "moment_within_spheres_of_topmost_atoms_μB": {"Cr": 2.36}, "their_moment_within_spheres_in_the_crystal_μB": {"Cr": 2.49}}, "structure": {"cell": {"a": 3.055, "c": 17.85}, "sites": [["K", "3a", 0, 0, 0], ["Cr", "3b", 0, 0, 0.5], ["O", "6c", 0, 0, 0.2236]], "relaxed_in": "r²SCAN+U (U = 1 eV on Cr)", "starting_structure": "a measured one from the Crystallography Open Database", "slab": {"atoms": 64, "thickness_A": 20.9, "surface_cell": {"a": 6.12, "b": 6.21, "gamma": 75.7}}}, "ground_state": {"method": "r²SCAN+U", "program": "dft", "energy_above_hull_meV_per_atom": 0, "magnetic_order": "antiferromagnetic"}, "notes_on_the_results": {"notes": ["Those differ slightly, which adds to the error of any difference between the runs, and can by itself fail a check.", "The ionisation energy lies outside the usual range, so it may be wrong.", "Relaxing moves K atoms by up to 1.2 Å, so the values are of a face that has rearranged, and may no longer end as it was cut.", "The slab's lowest empty level lies 1.9 eV below the crystal's conduction band. It isn't counted as a state of the face, since it is bound by under 0.7 eV, if at all, and so probably spreads into the vacuum.", "The remaining notes are on the crystal's structure and ground state.", "The lowest calculated mixture of competing phases rests on the fitted energy of Cr, with which that metal's compounds are usually off by 0.1 eV for each of its atoms, and seldom by over 0.3. Alloys and other metal-rich compounds of Cr are left out in r²SCAN+U, and one of them might lower the mixture."]}, "run_times": {"this_property": ["The learned potential PET-OMat, first guess at the structure, which DFT may not use (16 atoms): 9 s on 4 vCPUs (AMD EPYC).", "The learned potential PET-OMat, screening and relaxations of candidate slabs, 4 runs: from 37 s (at most 96 atoms, 1 face) to 5.3 min (at most 96 atoms, 8 faces) on 16 vCPUs (AMD EPYC), summing to 10 min.", "r²SCAN+U relaxation in a fixed cell, 4 runs (spin-polarised, cell with vacuum): from 25 s (32 atoms, 9 k-points, 6 steps) to 2.3 min (128 atoms, 6 k-points, 4 steps) on 16 vCPUs (AMD EPYC), summing to 5.2 min.", "r²SCAN+U single point, 7 runs (spin-polarised): from 14 s (32 atoms, 48 k-points) to 1.8 min (128 atoms, 6 k-points, cell with vacuum) on 16 vCPUs (AMD EPYC), summing to 6.3 min.", "r²SCAN+U single point, 2 runs (spin-polarised): 15 s (16 atoms, 66 k-points) and 30 s (32 atoms, 4 k-points, cell with vacuum) on 4 vCPUs (AMD EPYC).", "r²SCAN+U single point with band energies, 2 runs (spin-polarised, cell with vacuum): 2.3 min (64 atoms, 16 k-points, bands at 20 k-points) and 4.5 min (128 atoms, 6 k-points, bands at 17 k-points) on 16 vCPUs (AMD EPYC).", "r²SCAN+U single point with band energies, 2 runs (16 atoms, bands at 1 k-point, spin-polarised): 10 s (36 k-points) and 10 s (40 k-points) on 4 vCPUs (AMD EPYC).", "HSE06 single point with band energies (16 atoms, 36 k-points, bands at 5 k-points, spin-polarised): 40 s on 16 vCPUs (AMD EPYC).", "HSE06 single point, 2 runs (4 k-points, spin-polarised, cell with vacuum): 55 s (32 atoms) and 5.7 min (80 atoms) on 16 vCPUs (AMD EPYC).", "r²SCAN+U relaxation in a fixed cell, with its SCF unconverged (32 atoms, 12 k-points, spin-polarised, cell with vacuum): 5.2 min on 16 vCPUs (AMD EPYC).", "r²SCAN+U relaxation in a fixed cell, 3 runs (spin-polarised, cell with vacuum): from 7.4 min (32 atoms, 48 k-points, 3 steps) to 25 min (48 atoms, 48 k-points, 3 steps) on 16 vCPUs (AMD EPYC), summing to 43 min.", "r²SCAN+U single point (32 atoms, 108 k-points, spin-polarised, cell with vacuum): 9.3 min on 16 vCPUs (AMD EPYC).", "r²SCAN+U single point (48 atoms, 108 k-points, spin-polarised, cell with vacuum): 14 min on 32 vCPUs (AMD EPYC).", "r²SCAN+U single point with band energies (48 atoms, 108 k-points, bands at 23 k-points, spin-polarised, cell with vacuum): 19 min on 32 vCPUs (AMD EPYC).", "Together these used 42 vCPU-hours.", "These runs were for 3 cuts of its faces together."]}}